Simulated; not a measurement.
{"material": "amorphous Zr₉₅Ti₅ oxide", "nominal_atomic_percent": {"O": 66.67, "Ti": 1.67, "Zr": 31.67}, "how_its_cells_were_made": "The learned potential PET-MAD-S 1.6 cooled 6 melts of about 99 atoms (starting temperature 3500 to 3800 K) at 78 to 240 K/ps, with its pressure corrected to DFT's, to 45% of their starting temperature, and then to 300 K in a few ps. VASP, in r²SCAN+rVV10 without spin, then relaxed each glass's atoms and volume at 0 K. Springs kept the hot anions from pairing. So fast a quench leaves more disorder than a real glass has, and the composition may really crystallise or unmix.", "cell": "Number 6 of 6. One cell's values scatter about the glass's.", "atoms_in_the_cell": {"O": 66, "Ti": 2, "Zr": 31}, "structure": {"method": "A learned potential's quench, last relaxed in r²SCAN+rVV10 by our DFT code.", "cubic_cell_side_angstrom": 10.568, "positions_angstrom": {"O": [[2.7, 7.39, 1.95], [4.26, 3.63, 6.06], [7.96, 9.91, 3.38], [5.94, 2.65, 8.57], [5.65, 7.63, 9.83], [0.27, 5.37, 8.64], [3.41, 5.04, 9.62], [0.5, 2.8, 8.13], [7.46, 1.61, 3.71], [4.86, 1.13, 4.08], [10.42, 3.34, 0.16], [3.75, 9.26, 9.66], [2.08, 7.37, 9.94], [8.63, 2.03, 8.17], [1.28, 4.37, 6.18], [1.46, 1.88, 5.2], [8.03, 3.14, 1.42], [7.96, 9.51, 0.89], [7.91, 5.93, 2.51], [4.51, 1.1, 10.43], [6.81, 10.38, 9.33], [10.37, 10.24, 5.49], [9.02, 3.99, 3.71], [8.9, 5.38, 10.46], [6.13, 8.01, 1.85], [9.33, 6.56, 6.38], [0.41, 8.23, 7.14], [0.23, 8.95, 10.3], [6.7, 2.36, 6.14], [0.79, 3.51, 2.5], [3.95, 8.42, 7.12], [9.48, 2.54, 5.62], [1.66, 0.24, 7.55], [2.52, 6.22, 7.42], [9.85, 7.33, 1.59], [6.18, 3.94, 3.66], [6.13, 0.49, 1.8], [1.73, 7.73, 4.93], [5.43, 6.09, 7.61], [7.29, 7.9, 7.34], [1.03, 9.18, 2.46], [1.83, 0.44, 10.4], [4.75, 6.65, 4.72], [5.22, 9.1, 4.32], [9.04, 10.22, 7.68], [7.8, 4.76, 8.18], [6.06, 4.91, 10.25], [9.56, 0.88, 0.23], [8.78, 7.73, 9.43], [3.17, 2.64, 8.56], [7.37, 7.62, 4.75], [3.46, 3.13, 3.3], [7.28, 4.8, 5.66], [2.73, 2.93, 0.72], [10.13, 1.2, 2.72], [4.46, 0.72, 7.09], [0.04, 5.65, 4.3], [5.23, 3.06, 1.32], [6.97, 10.15, 5.98], [2.67, 10.28, 4.93], [3.99, 9.61, 1.7], [9.64, 7.94, 4.07], [2.41, 5.41, 3.67], [4.61, 5.58, 2.23], [2.19, 0.99, 2.46], [0.89, 5.65, 1.21]], "Ti": [[7.64, 3.06, 4.7], [6.43, 10.54, 4.25]], "Zr": [[2.2, 9.06, 0.6], [4.61, 3.32, 10.0], [2.02, 4.28, 8.14], [10.55, 6.88, 10.17], [8.17, 8.11, 2.47], [0.41, 3.5, 4.52], [0.81, 6.37, 6.22], [4.47, 7.73, 2.9], [3.82, 7.1, 8.86], [2.14, 9.12, 6.45], [3.27, 0.62, 8.87], [2.6, 4.68, 1.8], [3.57, 1.59, 5.52], [4.33, 4.67, 4.28], [9.62, 4.53, 1.66], [0.91, 7.16, 3.04], [6.93, 0.95, 7.68], [0.91, 0.08, 3.8], [6.11, 4.13, 7.16], [6.45, 4.63, 1.66], [5.71, 7.91, 6.05], [10.33, 1.26, 6.98], [9.43, 3.79, 9.01], [8.54, 5.95, 4.61], [5.66, 9.58, 0.34], [9.0, 8.64, 6.16], [0.84, 1.77, 1.03], [4.16, 1.45, 2.05], [9.06, 9.78, 9.73], [7.18, 6.54, 9.02], [8.18, 0.98, 1.84]]}}, "density": {"method": "The volume that VASP's r²SCAN+rVV10 gave after the learned potential's quench.", "known_error": "It was 4% from the measured density (root mean square) in 45 oxide glasses and dense films.", "g_per_cm3": 5.6}, "thermal_conductivity": {"method": "Calculated by the harmonic theory of Allen and Feldman, in r²SCAN+rVV10 without spin, by our plane-wave PAW DFT code. That relaxed the cell's atoms again at its volume, to 0.003 eV/Å, and found its force constants by perturbation theory, at 500 eV and Γ. They were interpolated to 4×4×4 wavevectors, with the long-ranged forces of the Born charges. A mode's diffusivity sums its couplings to the others by the heat flux, and we gave that sum's delta function a Gaussian's standard deviation of 1.2 meV, which is four spacings of the lower half of the modes. The modes have Bose–Einstein statistics, and the structure is frozen at every temperature. Anharmonicity, the long free paths of sound waves, any electrons' heat and a film's interfaces are left out.", "known_error": "It usually reads low, and it failed its check on films. For about 55 bulk oxide glasses at room temperature, it gave a median 0.8 of the measured value, and 0.65 to 1.1 for eight in ten. About a quarter of those were measured as diffusivities, which we multiplied by our own heat capacities. For 19 oxide and nitride films the median was 0.8 too, but that range was 0.5 to 1.6, and it predicted the changes between one laboratory's films no better than assuming none. In–Zn and In–Ga–Zn oxides read 0.45 to 0.75, and no oxide of Hf or Zr could be checked. Other temperatures are nearly unchecked, and the cold values can be much lower still, as Si₃N₄'s was at 100 K.", "cautions": ["Some of these results are doubtful; see the notes after them."], "at_300_k_w_per_m_k": 1.13, "along_x_y_and_z_at_300_k_w_per_m_k": [1.15, 1.14, 1.11], "by_temperature_w_per_m_k": {"100 K": 0.523, "150 K": 0.764, "200 K": 0.934, "250 K": 1.05, "300 K": 1.13, "400 K": 1.23, "500 K": 1.28, "600 K": 1.31}, "notes_on_the_results": {"cautions": ["In this cell, the Bragg reflections are near or over our limit for a glass, so there may be some crystalline order."]}}, "dielectric_response": {"method": "Perturbation theory in r²SCAN+rVV10 by our DFT code, on a shifted 2×2×2 mesh, with the ions' part from the harmonic modes at Γ. One soft mode can dominate that part in a cell.", "known_error": "These weren't themselves checked against measurements. In 356 oxide cells both constants were a median 2% above those of a method in VASP, whose static constant erred by about 25% against measured oxides. That one was 1.6 to 1.8 times too high for five of nine films with much La or Zr, and only 0.4 to 0.6 of the four highest measured constants, those of Nb₂O₅, SrTa₂O₆, LaLuO₃ and a bismuth borate.", "electronic_dielectric_constant": 5.0, "static_dielectric_constant": 29.0, "mean_born_charges_e": {"O": -2.64, "Ti": 5.36, "Zr": 5.28}}, "notes_on_the_results": {"remarks": ["1 of the 6 melts showed Bragg peaks at first, and ended amorphous only when cooled again, faster."]}, "run_times": ["r²SCAN+rVV10 relaxation, perturbation theory with a field and Allen–Feldman sums in our DFT code (99 atoms): 326 s on 16 vCPUs (AMD EPYC)."]}